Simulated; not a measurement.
{"formula": "Ba2PuTiO6", "space_group": "Fm-3m", "property": "electric field gradients and quadrupole couplings", "method": {"name": "r²SCAN+U (U = 1 eV on Pu and 1.4 eV on Ti)", "program": "dft", "known_error": "In our tests on 74 crystals, none a known magnet or with a U, 83 quadrupole couplings lay typically 10% from the measured ones, but small ones can be far off, and in four salts with nearly degenerate d orbitals Fe's Mössbauer splittings were mostly 1.6 to 3 times too large."}, "notes": ["The gradients are for atoms at rest. Vzz is the tensor's principal value of largest size. A coupling is the size of eQVzz/h, for the isotope's tabulated quadrupole moment Q (Stone, IAEA, INDC(NDS)-0833, 2021).", "Spin–orbit coupling is left out, which can move the gradients at and beside Pu. In our tests it moved some heavy elements' by next to nothing, and Bi's in Bi₂Se₃ by over half.", "The gradients are those of the magnetic state, whose order, uneven filling of the orbitals or slight distortion can give a site a gradient or an asymmetry that the structure's symmetry forbids. Where it makes a site's atoms differ, the largest is given. An NQR line leaves out the hyperfine field of that order, which would split it.", "The remaining notes are on the crystal's structure and ground state.", "With spin–orbit coupling a gap in r²SCAN+U is usually too narrow, so it needn't be nearer the real one than the gap without.", "r²SCAN+U can choose the wrong magnetic order, or give one to a crystal that really has none."], "caution": "The crystal's structure or ground state is in some doubt; see the notes after the results.", "values": {"sites": {"Ba": {"Vzz_1e21_V_per_m2": 0.42, "asymmetry": 0.0, "isotope": "137Ba", "quadrupole_coupling_size_MHz": 2.41, "highest_NQR_line_MHz": 1.2}, "Pu": {"Vzz_1e21_V_per_m2": null}, "Ti": {"Vzz_1e21_V_per_m2": 0.33, "asymmetry": 0.0, "isotope": "49Ti", "quadrupole_coupling_size_MHz": 1.99, "highest_NQR_line_MHz": 0.427}, "O": {"Vzz_1e21_V_per_m2": 1.15, "asymmetry": 0.37, "Vzz_axis": "at 15° to its shortest bond (to Ti)", "isotope": "17O", "quadrupole_coupling_size_MHz": 0.712, "highest_NQR_line_MHz": 0.208}}}, "structure": {"cell": {"a": 8.395}, "sites": [["Ba", "8c", 0.25, 0.25, 0.25], ["Pu", "4a", 0, 0, 0], ["Ti", "4b", 0.5, 0.5, 0.5], ["O", "24e", 0.264, 0, 0]], "relaxed_in": "r²SCAN+U (U = 1 eV on Pu and 1.4 eV on Ti)", "starting_structure": "a calculated one from the Open Quantum Materials Database"}, "ground_state": {"method": "r²SCAN+U", "program": "dft", "energy_above_hull_meV_per_atom": 12, "magnetic_order": "ferromagnetic", "kind_of_order_is_decided_in_this_method": false}, "notes_on_the_results": {"notes": ["In 10²¹ V/m², Vzz comes out as −19.4 (asymmetry 0.00) at Pu. That isn't given as a value, since the f shell may be partly filled, and this calculation can't be relied on for which of its orbitals are filled.", "By Löwdin's projections, O's p orbital along the axis of Vzz holds 1.61 electrons, and the two across it 1.66 each on average. These counts move charge from anions to cations, so they compare only between sites with like neighbours, and to about 0.03 electron. In our tests an imbalance of under 0.2 electron followed the gradient poorly.", "The remaining notes are on the crystal's structure and ground state.", "The ground state's moments on plutonium are the spins alone, without the orbital moments that spin–orbit coupling brings. The real moments on plutonium, and their order, may be quite different, or they may vanish.", "The magnetic order is undecided, since the lowest states are too close to rank with confidence.", "The gap depends on the order: in r²SCAN+U and on the same k-points, another state, with opposed spins and no net moment, has a gap that is 0.17 eV wider.", "An order of the f orbitals strains the crystal by up to 0.5% and shifts atoms by up to 0.02 Å, which is averaged out in the structure that is given.", "The electrons with a U may settle in several states, and this is the lowest that a search found in this cell."]}, "run_times": {"this_property": ["r²SCAN+U single point with electric field gradients (10 atoms, 400 k-points, spin-polarised): 84 s on 4 vCPUs (Intel Xeon).", "r²SCAN+U single point (10 atoms, 400 k-points, spin-polarised): 98 s on 4 vCPUs (Intel Xeon).", "Together these used 12 vCPU-minutes."]}}